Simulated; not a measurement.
{"formula": "Tb7RhI12", "space_group": "R-3", "property": "refractive index and optical absorption", "method": {"name": "r²SCAN+rVV10 by independent particles, moved to HSE06's gap, without excitons, local fields, phonons or spin–orbit coupling", "program": "our DFT code"}, "notes": ["Coordinates of k are in the reciprocal axes of the conventional cell.", "The remaining notes are on the crystal's structure and ground state.", "Tb is calculated as trivalent, with its 4f electrons held in the core, so their moment and levels are left out. Its PAW file is pslibrary's, regenerated with an added f projector that was set by agreement with VASP.", "The ground state's values with spin–orbit coupling are our DFT code's without it, plus the changes that VASP finds in r²SCAN, since our DFT code can't add it with our PAW files that hold 4f electrons in the core."], "caution": "Some of these results are doubtful; see the notes after them.", "structure": {"cell": {"a": 15.436, "c": 10.733}, "sites": [["Tb", "3a", 0, 0, 0], ["Tb", "18f", 0.0442, 0.16, 0.3591], ["Rh", "3b", 0, 0, 0.5], ["I", "18f", 0.016, 0.5876, 0.16], ["I", "18f", 0.0507, 0.1817, 0.8401]], "relaxed_in": "r²SCAN+rVV10", "starting_structure": "a calculated one from the Materials Project"}, "values": {"refractive_index_at_long_wavelengths": 3.02, "electronic_permittivity": 9.14, "refractive_index_at_589_nm": 2.38, "refractive_index_at_589_nm_by_polarisation": {"across c": 2.27, "along c": 2.58}, "birefringence_at_long_wavelengths": 0.418, "birefringence_at_589_nm": 0.314, "abbe_number": null, "onset_of_direct_absorption_at_1_per_μm_eV": 0.5, "onset_above_band_gap_eV": 0.05, "onset_of_direct_absorption_at_10_per_μm_eV": 0.91, "direct_absorption_at_589_nm_per_μm": 8.2, "efficiency_of_an_ideal_solar_cell_0.5_μm_thick_by_direct_absorption_percent": 11.7}, "ground_state": {"method": "r²SCAN+rVV10", "program": "our DFT code", "energy_above_hull_meV_per_atom": 0, "magnetic_order_without_4f_moments": "none"}, "notes_on_the_results": {"notes": ["The shift to HSE06's gap, of 0.30 eV, is probably set by d or f levels. It would then be false for the other transitions, and this spectrum far from the real one.", "Every transition is moved up by 0.30 eV, which makes the least direct gap 0.48 eV, as in HSE06. The band gap in HSE06 is 0.45 eV, and without phonons nothing is absorbed between the two.", "The transition across r²SCAN+rVV10's least direct gap, at the zone-boundary point k = (0.5, 0, 0.5), is forbidden or nearly so: its Kane energy 2|p|²/m is under 0.01 eV. The first transition at that point whose mean Kane energy is 1 eV or more lies 2.89 eV higher.", "The polarisations' onsets lie close together: their spread, from where one reaches 1 per μm to where all do, is 0.03 eV.", "Up to 7 eV, the mean ε₂, smoothed by 0.1 eV, has 5 peaks, of which the lowest in energy and the most prominent are 5.4 at 1.0 eV, 3.5 at 1.8 eV, 2.8 at 2.7 eV and 6.7 at 5.4 eV.", "Light of 589 nm lies above the direct gap, so the index there is the real part of a complex one, which we haven't tested and which can change fast with the wavelength. The mean index rises by 0.1034 from 656 to 486 nm, for an Abbe number of 13.3, which doesn't count, since the crystal absorbs at or near those wavelengths.", "Sunlight (AM1.5G) offers 66.8 mA/cm² above the band gap of 0.45 eV, of which a film 500 nm thick on a mirror, with no reflection at its front, absorbs 65.0. With only the radiative loss of a perfect absorber with that gap, a film's efficiency would be 11.7%. That is as uncertain as the absorption near the edge.", "The shift exceeds the gap that it corrects, so the strength of the absorption near the edge is uncertain. If p, d or f levels of I form a band edge, spin–orbit coupling mixes them, which can brighten a weak or forbidden transition, though not one that parity forbids. The 4f electrons of Tb are held in the core, so every transition from or to them is missing, and the real crystal can absorb light below these onsets.", "Where absorption is strong near so narrow a direct gap, a small error in that gap changes the index greatly, even at long wavelengths. So the index, the permittivity and any birefringence may be far off.", "The onsets share the error of HSE06's gap. We have no test on a narrow gap among heavy atoms with 4f electrons in the core, and in our tests on 56 compounds of Tl, Pb or Bi, HSE06 without spin–orbit coupling missed the measured gap by 0.5 eV on average, and was usually too wide.", "The remaining notes are on the crystal's structure and ground state.", "The ground state's band edges weren't searched for again with spin–orbit coupling, so its gap with that may be too wide.", "In r²SCAN+rVV10, a gap as narrow as this crystal's is often half the real one, or less."], "on_the_method": {"known_error": "In our test on pyrite, in which so large a shift was set by d levels, this method put the edge of absorption over 1 eV too high."}}, "run_times": {"this_property": ["Our DFT code, HSE06 single point with band energies, 2 runs (20 atoms, 3×3×3 k-mesh): 6.0 min (bands at 4 k-points) and 10 min (bands at 9 k-points) on 32 vCPUs (AMD EPYC).", "Our DFT code, HSE06 single point (20 atoms, 3×3×3 k-mesh): 3.0 min on 32 vCPUs (AMD EPYC).", "Our DFT code, r²SCAN+rVV10 single point with independent-particle optics (20 atoms, 54 k-points, 314 bands, k·p interpolation between the k-points): 47 s on 16 vCPUs (AMD EPYC).", "Our DFT code, r²SCAN+rVV10 single point with independent-particle optics (20 atoms, 54 k-points, 1 k-point for the optics, 68 empty bands): 30 s on 16 vCPUs (AMD EPYC).", "Together these used 11 vCPU-hours."]}}